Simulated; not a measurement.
{"formula": "Al2MoO6", "space_group": "P4_2/mnm", "property": "point defect", "of": {"defect": "Ni on Mo's site"}, "method": {"name": "r²SCAN supercell at one k-point, searched from several starting structures in PBEsol, corrected for its size, and set against HSE06's band edges", "program": "VASP 6.6.1, with our DFT code for the band edges and the permittivity, and pydefect 0.10.1 for the correction", "known_error": "Twenty-nine levels of Ti to Cu, nearly all in tetrahedral semiconductors, were 0.2 eV from measured ones on average, but both in gaps of over 3.5 eV were 0.8 too high; formation energies were 0.5 eV off for Schottky and Frenkel pairs, nearly all in halides, and a like calculation of neutral oxygen vacancies was 0.8 eV off."}, "notes": ["The remaining notes are on the crystal's structure and ground state.", "The gap in r²SCAN is typically 20 to 30% too narrow, by our tests."], "caution": "Some of these results are doubtful; see the notes after them.", "structure": {"cell": {"a": 4.487, "c": 8.572}, "sites": [["Al", "4e", 0, 0, 0.336], ["Mo", "2a", 0, 0, 0], ["O", "4f", 0.305, 0.305, 0], ["O", "8j", 0.3019, 0.3019, 0.3338]], "relaxed_in": "r²SCAN", "starting_structure": "a calculated one from the Alexandria database"}, "values": {"host_band_gap_eV": 2.21, "stable_charges": [0, -1, -2], "further_charges_may_be_stable": true, "transition_levels": [{"charges": "0/-1", "above_valence_band_eV": null, "below_conduction_band_eV": null}, {"charges": "-1/-2", "above_valence_band_eV": 1.15, "below_conduction_band_eV": 1.06}], "formation_energy_with_fermi_level_at_valence_band_top_eV": {"0": null, "-1": 5.03, "-2": 6.18}, "formation_energy_with_fermi_level_in_mid_gap_eV": 3.93, "growth_for_these_energies": {"favours_the_defect": "most", "chemical_potentials_from_elements_at_0_K_eV": {"Ni": -1.49, "Mo": -5.14}, "in_equilibrium_with": ["the phases into which the crystal would decompose, in its place", "O₂ gas at 1000 K and 1 bar", "solid Al₂O₃ from the Materials Project", "solid Al₂Mo₃O₁₂ from the Materials Project", "solid NiMoO₄ from the Materials Project"]}, "unpaired_electrons": {"0": 2, "-1": 1, "-2": 0}}, "ground_state": {"method": "r²SCAN", "program": "our DFT code", "energy_above_hull_meV_per_atom": 60, "magnetic_order": "none"}, "notes_on_the_results": {"notes": ["Charges from 0 to −4 were calculated, in a supercell of 90 atoms whose images lie 9.7 Å apart. There, at one mean-value k-point, away from Γ, VASP relaxed 20 defect structures with PBEsol, and then, with r²SCAN, the best at each charge that the defect held. A relaxation stops, often at its first step in the second functional, once it is predicted to gain under 4 meV more in the first or 8 meV in the second, and that gain is counted. One that runs out of steps may have up to 50 meV left. The size correction (after Kumagai and Oba) uses a static permittivity of 25.", "Aligned by the mean electrostatic potential, HSE06's valence-band top lies 0.77 eV below r²SCAN's, and its conduction-band bottom 0.22 eV above r²SCAN's, whose gap is 1.22 eV with the supercell's settings. Unless it is said below, a deep level stays put while those edges move, so its depth changes by that edge's shift.", "It isn't clear whether one of its orbitals shifts with a band edge from r²SCAN to HSE06, which leaves its donor level and its acceptor level unsettled.", "At a charge of −2, it has 6 O at 1.90 Å, where Mo had 6 O at 1.90 to 1.94 Å. At a charge of −1, with one unpaired electron and 56% of the atoms' spin on six O, it has 6 O at 1.88 Å, where Mo had 6 O at 1.90 to 1.94 Å. At a charge of 0, with two unpaired electrons and 54% of the atoms' spin on six O and one Ni, it has 6 O at 1.88 Å, where Mo had 6 O at 1.90 to 1.94 Å.", "These energies put the crystal 60 meV per atom above its competing phases of other formulas, so it is taken as level with them, which narrows the chemical potentials' range or fixes them.", "The following capture's numbers are only for information, and aren't settled, since its level may in truth be shallow. At a charge of −2 the defect can capture a hole from the valence-band top, which frees 1.15 eV. The atoms then move, by 0.5 amu^½ Å in mass-weighted distance, and give 0.32 eV to phonons, so the emission peaks at 0.83 eV. Of that relaxation, 0.23 eV is the correction for the cell's size, mostly for the ions' polarisation beyond it. The motion and its forces are only those within the cell. By the forces that set off that motion, the phonons' mean energy is 71 meV, and so the Huang–Rhys factor is 4.5. That makes the band 0.35 eV wide at half its height in the cold, and 0.38 eV at 300 K. The two states' parabolas cross 0.54 eV up, which is the classical barrier to capture without light. Any error in HSE06's gap passes into these energies.", "Where Ni has a partly filled d or f shell, its levels are less sure, since r²SCAN misplaces such a shell. No run was made at a positive charge, since the search stops where PBEsol shows no level of the defect's own for more holes, so such a state isn't ruled out.", "These numbers aren't settled, and are only for information. With the Fermi level at the valence-band top, the formation energy came out at 4.36 eV at a charge of 0. Counted from the valence-band top, the runs put the level (0/−1) at 0.67 eV.", "O₂ is taken as no richer than at 1000 K and 1 bar, and all else is at 0 K. No growth is in equilibrium with so unstable a crystal. Its own atoms' chemical potentials are on average 0.06 eV higher than those that are used, and one element's may be many times that, which would shift the formation energies, but not the levels.", "The depth of the level (−1/−2) is nearly all the valence-band top's move to HSE06's and the size correction, so it may in truth be shallow. Only the nearest neighbours are listed, so longer bonds may be left out."]}, "run_times": {"this_property": ["Our DFT code, r²SCAN single point (18 atoms, 75 k-points): 9 s on 4 vCPUs (AMD EPYC).", "Our DFT code, HSE06 single point (18 atoms, 108 k-points): 31 s on 16 vCPUs (AMD EPYC).", "Our DFT code, r²SCAN single point with band energies (18 atoms, 128 k-points, bands at 4 k-points): 13 s on 4 vCPUs (Intel Xeon Platinum 8375C).", "Our DFT code, r²SCAN DFPT Γ-point phonons, permittivity and Born charges with their ground state (18 atoms, 128 k-points, further k-points of its own for the field's response): 5 s on one H100 GPU.", "pydefect, finite-size charge corrections, 27 runs: 2 to 5 s each on 4 vCPUs, summing to 74 s.", "Its runs, timed or not, include those on the perfect crystal, and any on an element, but not those behind its hull of competing phases."]}}